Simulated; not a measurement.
{"formula": "BaAgInF6", "space_group": "P312", "property": "Seebeck coefficient against doping and temperature", "of": {"carriers": "electrons"}, "method": {"name": "Boltzmann equation at a constant relaxation time, on HSE06's bands with spin–orbit coupling, as our own script fitted them to its levels and r²SCAN's", "program": "The DFT code and BoltzTraP2 26.3.1", "known_error": "In our only tests with gaps over 1 eV in r²SCAN, on three oxides and TiCoSb, whose gaps reach 2.2 eV, it fell short of all 14 measured coefficients, typically by a third."}, "notes": ["BoltzTraP2 interpolated the bands from 59 k-points that symmetry leaves distinct, and misses further points near the edges by about 1 meV.", "Each mass is that of one parabolic band with as many electrons and the same conductivity or Seebeck coefficient.", "The values without an axis are for grains of all orientations side by side.", "While one sign of carrier conducts, the coefficient depends on how the relaxation time changes with energy, and not on its length. The second set of values has scattering in proportion to the density of states, which in doped crystals missed measurements by more, nearly always falling short, and sometimes had the wrong sign.", "The highest power factor is sought among the dopings of 10¹⁷ to 10²¹ per cm³ that give the coefficient the carriers' own sign, and leave the Fermi level within 0.5 eV of the gap.", "Doping only moves the Fermi level in the static crystal's bands, which is crude at 10²¹ per cm³. Phonon drag and polarons are left out, and whether the crystal can be so doped or so heated isn't calculated.", "The remaining notes are on the crystal's structure and ground state.", "r²SCAN puts Cu's and Ag's filled d levels too high, so such a compound's gap is typically 1 to 2 eV too narrow, and can close."], "caution": "Some of these results are doubtful; see the notes after them.", "structure": {"cell": {"a": 5.957, "c": 5.416}, "sites": [["Ag", "1a", 0, 0, 0], ["Ba", "1d", "1/3", "2/3", 0.5], ["In", "1e", "2/3", "1/3", 0], ["F", "6l", 0.3793, 0.0431, 0.7828]], "relaxed_in": "r²SCAN", "starting_structure": "a calculated one from the Alexandria database"}, "values": {"net_doping_per_cm3": [1e+18, 1e+19, 1e+20, 1e+21], "seebeck_coefficient_microvolt_per_K": {"300 K": [-423, -231, -78, null], "600 K": [-514, -317, -139, null], "900 K": [-566, -369, -182, null]}, "seebeck_coefficient_with_scattering_by_density_of_states_microvolt_per_K": {"300 K": [-374, -187, -53, null], "600 K": [-466, -271, -102, null], "900 K": [-518, -321, -140, null]}, "seebeck_coefficient_by_axis_microvolt_per_K": {"a": {"300 K": [-424, -231, -78, null], "600 K": [-514, -318, -139, null], "900 K": [-567, -370, -183, null]}, "c": {"300 K": [-423, -231, -78, null], "600 K": [-513, -316, -138, null], "900 K": [-565, -368, -181, null]}}, "conductivity_over_relaxation_time_1e18_per_ohm_m_s": {"300 K": [0.048, 0.48, 4.7, null], "600 K": [0.047, 0.47, 4.6, null], "900 K": [0.046, 0.46, 4.5, null]}, "conductivity_over_relaxation_time_by_axis_1e18_per_ohm_m_s": {"a": {"300 K": [0.05, 0.5, 4.9, null], "600 K": [0.049, 0.49, 4.8, null], "900 K": [0.048, 0.48, 4.8, null]}, "c": {"300 K": [0.044, 0.43, 4.2, null], "600 K": [0.043, 0.42, 4.2, null], "900 K": [0.041, 0.41, 4.1, null]}}, "fermi_level_above_the_conduction_band_bottom_eV": {"300 K": [-0.06, 0.0, 0.13, null], "600 K": [-0.18, -0.05, 0.11, null], "900 K": [-0.32, -0.13, 0.08, null]}, "conductivity_mass_in_electron_masses": {"300 K": [0.59, 0.59, 0.6, null], "600 K": [0.6, 0.6, 0.61, null], "900 K": [0.61, 0.61, 0.62, null]}, "seebeck_mass_in_electron_masses": {"300 K": [0.58, 0.58, 0.59, null], "600 K": [0.58, 0.58, 0.59, null], "900 K": [0.59, 0.59, 0.59, null]}, "highest_power_factor_over_relaxation_time_1e10_W_per_m_K2_s": {"300 K": 3.2, "600 K": 8.9, "900 K": 16}, "doping_at_that_power_factor_per_cm3": {"300 K": 4e+19, "600 K": 1e+20, "900 K": 2e+20}, "seebeck_coefficient_at_that_power_factor_microvolt_per_K": {"300 K": -130, "600 K": -131, "900 K": -136}, "gap_of_these_bands_eV": 4.32}, "ground_state": {"method": "r²SCAN", "program": "dft", "energy_above_hull_meV_per_atom": 64, "magnetic_order": "none"}, "notes_on_the_results": {"notes": ["The bands are r²SCAN's, corrected by a fit to HSE06's own levels at 50 k-points. Near the edges the fit misses a point that is left out of it by about 1 meV, on average.", "The bands have a gap of 4.32 eV, against a gap of 2.81 eV in r²SCAN with spin–orbit coupling.", "Within 0.3 eV of their bottom, the conduction bands have minima at Γ (one valley).", "A null Seebeck coefficient at one doping is where the Fermi level would lie over 0.5 eV beyond the gap, which wasn't calculated."]}, "run_times": {"this_property": ["r²SCAN+SOC single point with band energies, 2 runs (9 atoms, 80 k-points): 16 s (bands at 55 k-points) and 17 s (bands at 44 k-points) on 16 vCPUs (AMD EPYC).", "r²SCAN+SOC single point with band energies (9 atoms, 80 k-points, bands at 7 k-points): 21 s on 4 vCPUs (AMD EPYC).", "Gaussian-process model of a hybrid's correction to the bands, 3 runs: 1 to 2 s each on 4 vCPUs (Intel Xeon), summing to 4 s.", "HSE06+SOC single point with band energies, 2 runs (9 atoms, 3×3×3 k-mesh, light settings): 2.2 min (bands at 19 k-points) and 3.3 min (bands at 24 k-points) on 16 vCPUs (AMD EPYC).", "BoltzTraP2, band interpolation and Boltzmann transport (9 atoms, 12 bands, 59 irreducible k-points): 5 s on 4 vCPUs (AMD EPYC).", "BoltzTraP2, band interpolation and search for valleys (9 atoms, 12 bands, 59 irreducible k-points): 2 s on 4 vCPUs (AMD EPYC).", "Together these used 99 vCPU-minutes."]}}